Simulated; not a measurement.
{"material": "amorphous SiO₂/largely crystalline HfO₂ with an oxide layer of 75% Ac and 25% Gd", "family": "dipole layers between amorphous silica and largely crystalline hafnia", "design": {"dopant": "Gd", "codopant": "Ac", "share": 75}, "added_cations_1e14_per_cm2": {"Ac": 5.44, "Gd": 1.81}, "method": "Learned potentials made this structure. NEP89 quenched the two films, and PET-MAD relaxed them, and then, with every mass set to 25 u, melted the middle of the stack at 5000 K, held it at 3200 K for 4.5 ps, cooled it to 1400 K in 9 ps and then to 100 K, and relaxed it. r²SCAN in VASP at 420 eV (PAW, Γ point, dipole correction) then relaxed it for up to 12 steps, towards 0.12 eV/Å. Atoms tagged 0 stayed where the potentials put them, and those tagged 2 moved as one body. A threshold shift is the vacuum step of a blank, which is the same stack with a layer of HfO₂, less this stack's. The learned potential is poor for open 4f shells, so it melted Y in place of Gd, and only the DFT relaxation tells the two apart. There Gd is trivalent, with its 4f electrons held in the core, so their levels are left out of the gap. Our DFT code has no PAW file of Eu, Gd or Yb with 4f in the core, so VASP calculated these cells. The undoped ones are our DFT code's.", "check_against_measurements": "This method missed its check: for six elements, differences between mean shifts were 0.32 V off, where 0.25 was allowed and predicting no change gives 0.44. That supports a large change's direction, and not its size. The other quantities are unchecked. No measured shift was compared for Ac. Measured with Gd alone, in other stacks: about −0.35 V from a cap of unknown dose, though +0.11 V without the gate's silicon overlayer (Caraveo-Frescas et al., Applied Physics Letters, 2012).", "limits": "There is no silicon channel, gate metal or fixed charge, and the layer was put at the interface by hand. The potentials have no explicit long-range electrostatics. PET-MAD's energies favour large dipoles more than r²SCAN's do, so it probably exaggerates differences between layers. The slab's free faces can set its gap. The melt's height is fixed by an assumed volume for each oxide, which the added thickness mostly repeats.", "note": "This is one small glass. Its step scatters from glass to glass by 0.6 to 1.2 V, depending on the layer, so only the mean of many is a prediction. A state's shares are of its weight inside VASP's PAW spheres, and another division would give other shares.", "zero_of_the_shifts": "The blank only adds HfO₂ to HfO₂, which should shift nothing, yet its vacuum step lies 0.26 ± 0.05 V from that of the stack with no layer, for an unknown cause. So the zero of these shifts is unsure by about that much, and those from the blank were mostly more negative than the measured ones.", "threshold_shift_of_all_cells_V": {"mean": -0.62, "standard_error": 0.065, "cells": 128, "mean_from_the_stack_with_no_layer": -0.355}, "r2SCAN": {"vacuum_step_hafnia_less_silica_eV": -0.888, "slab_gap_eV": 4.067, "highest_filled_state_shares": {"O": 0.92, "Si": 0.0, "Hf": 0.0, "Ac": 0.07, "Gd": 0.01}, "lowest_empty_state_shares": {"O": 0.14, "Si": 0.0, "Hf": 0.86, "Ac": 0.0, "Gd": 0.0}, "threshold_shift_V": -1.039, "largest_force_left_eV_per_angstrom": 0.38, "dopants": {"Ac": {"effective_coordination_number": 5.43, "oxygen_bond_angstrom": 2.53, "share_of_its_oxygens_on_Si": 0.52, "share_of_its_oxygens_on_Hf": 0.48}, "Gd": {"effective_coordination_number": 5.09, "oxygen_bond_angstrom": 2.271, "share_of_its_oxygens_on_Si": 0.42, "share_of_its_oxygens_on_Hf": 0.58}}, "Si_O_Si_bridges": 41, "oxygens_on_one_Si": 14, "O_O_bonds": 0}, "structure_from_the_learned_potentials": {"cell_angstrom": [10.5, 10.5, 30.0], "elements": "O O O O Si O O Si Si Si O O Si O O O O Si Si O O O O O Si Si O Si O O O O O Si Si Si O Si Si Si Si O O O O O O Si O O O O O O O O O O Si Si Si O O Si O O Si O O O Si O O O O O Hf O O Hf O O O O Hf O O O O O O O Hf O Hf O Hf O O Hf O O Hf Hf Hf Hf O Hf Hf O O Hf O O Hf O O O O O O Hf Hf O Hf O O O O O Hf Hf Hf O O Hf O Hf O O Hf O O O Ac O Gd O Ac O Ac O Ac O O Gd Ac Ac O O O O O O", "tags": "10110100000110001001000101100101011111111000110110010101111011101001000121111222212212211111221112221112111221121212212121112112121222221221122211111111111111111111", "positions_angstrom": [[1.203, 6.211, 11.17], [8.428, 9.501, 7.558], [1.269, 2.458, 9.728], [5.351, 1.424, 12.327], [6.46, 1.243, 6.081], [5.857, 0.0, 14.696], [7.334, 5.438, 5.798], [0.918, 10.482, 6.595], [5.293, 10.36, 8.326], [8.407, 6.592, 6.257], [3.147, 2.494, 6.164], [10.199, 7.344, 15.995], [5.873, 9.013, 10.723], [2.041, 4.934, 6.134], [6.105, 4.55, 8.048], [6.341, 0.931, 7.674], [5.281, 10.316, 9.94], [0.314, 2.493, 8.408], [7.405, 8.448, 8.253], [0.84, 10.444, 10.308], [0.814, 1.424, 7.318], [8.409, 8.034, 5.426], [5.873, 8.886, 7.865], [4.846, 5.43, 9.986], [0.693, 5.272, 7.002], [5.924, 2.55, 11.358], [5.783, 3.802, 12.393], [3.574, 0.929, 6.209], [9.287, 2.164, 8.801], [5.031, 2.839, 10.036], [3.861, 0.274, 7.685], [2.219, 8.159, 9.673], [2.281, 0.068, 5.697], [0.946, 9.168, 9.377], [1.99, 6.113, 12.655], [5.248, 0.132, 13.224], [3.588, 5.903, 12.19], [1.142, 6.911, 9.696], [8.841, 2.655, 10.38], [8.654, 7.789, 15.798], [2.391, 0.913, 13.597], [7.872, 6.982, 7.749], [10.147, 10.115, 5.647], [5.003, 0.852, 5.411], [4.726, 7.871, 10.795], [10.343, 7.965, 9.739], [0.218, 3.897, 7.667], [6.045, 4.096, 13.989], [1.96, 1.478, 12.122], [9.927, 5.966, 6.231], [1.153, 6.205, 8.23], [6.249, 6.399, 12.15], [7.592, 0.254, 5.421], [3.017, 2.114, 14.453], [3.555, 4.084, 8.175], [8.875, 4.22, 10.73], [2.292, 7.248, 13.822], [7.865, 4.248, 17.094], [0.885, 1.434, 10.949], [6.264, 4.364, 6.416], [4.9, 6.316, 11.273], [7.366, 2.1, 10.802], [6.011, 9.446, 12.313], [4.898, 4.13, 9.088], [9.877, 1.843, 11.397], [6.743, 2.852, 5.966], [3.355, 4.049, 6.549], [5.232, 7.855, 16.178], [0.94, 9.397, 7.799], [4.732, 4.597, 5.861], [8.635, 9.6, 5.948], [7.245, 8.525, 9.932], [4.634, 9.525, 22.773], [5.823, 2.943, 15.159], [8.622, 9.435, 15.821], [4.189, 4.279, 20.838], [8.244, 4.275, 19.073], [7.403, 0.779, 24.533], [2.106, 9.523, 22.567], [0.863, 2.525, 24.156], [7.403, 7.781, 24.545], [3.953, 9.477, 18.991], [7.403, 4.274, 24.539], [4.96, 4.279, 24.582], [2.641, 0.737, 19.137], [4.96, 7.773, 24.584], [4.639, 2.527, 22.768], [6.782, 5.772, 19.332], [1.143, 0.757, 20.631], [4.145, 6.164, 18.937], [1.583, 2.57, 18.94], [9.325, 2.442, 18.909], [6.108, 2.526, 24.162], [9.882, 9.525, 22.776], [2.748, 4.233, 19.138], [6.814, 2.973, 19.598], [5.211, 2.394, 20.594], [4.961, 0.778, 24.584], [7.354, 6.034, 22.584], [6.107, 9.525, 24.165], [6.688, 9.439, 18.891], [1.376, 9.557, 18.832], [7.884, 0.805, 19.294], [0.858, 6.026, 24.158], [0.146, 2.523, 20.516], [0.063, 9.531, 20.524], [9.157, 0.811, 20.957], [3.52, 7.776, 23.053], [6.103, 6.026, 24.165], [1.26, 4.276, 20.689], [9.359, 6.085, 19.022], [8.767, 7.777, 23.066], [1.56, 5.888, 18.804], [7.353, 9.527, 22.58], [5.227, 6.185, 20.64], [4.637, 6.028, 22.765], [10.216, 4.279, 24.586], [7.203, 1.106, 17.372], [2.156, 7.779, 24.531], [3.876, 0.761, 20.917], [9.883, 6.029, 22.772], [0.188, 5.998, 20.536], [5.259, 9.491, 20.497], [4.15, 2.403, 18.88], [3.523, 4.277, 23.05], [6.365, 0.708, 20.629], [7.969, 7.112, 14.512], [2.11, 2.528, 22.567], [6.419, 7.814, 20.706], [2.157, 4.273, 24.524], [2.625, 7.786, 19.001], [3.525, 0.776, 23.05], [8.771, 4.278, 23.065], [10.216, 0.777, 24.585], [9.886, 2.529, 22.772], [0.862, 9.523, 24.157], [9.187, 7.793, 20.965], [8.774, 0.777, 23.062], [2.156, 0.774, 24.521], [3.892, 7.753, 20.928], [7.976, 7.746, 19.32], [2.107, 6.032, 22.571], [10.214, 7.774, 24.589], [7.359, 2.532, 22.578], [8.13, 2.447, 15.727], [2.369, 7.755, 16.977], [6.538, 9.567, 16.657], [3.644, 10.266, 13.342], [8.641, 5.788, 12.476], [1.176, 7.769, 20.51], [4.741, 7.68, 13.968], [7.75, 7.489, 17.197], [5.747, 5.72, 16.99], [5.225, 5.358, 14.577], [2.683, 0.712, 17.108], [3.884, 2.318, 16.343], [1.488, 5.815, 15.918], [0.888, 9.617, 16.362], [3.197, 4.291, 17.074], [9.175, 9.558, 19.029], [1.184, 0.177, 14.332], [9.229, 4.254, 20.924], [7.693, 4.203, 14.01], [1.006, 5.136, 13.479]]}, "structure_after_r2SCAN": {"cell_angstrom": [10.5, 10.5, 30.0], "elements": "O O O O Si O O Si Si Si O O Si O O O O Si Si O O O O O Si Si O Si O O O O O Si Si Si O Si Si Si Si O O O O O O Si O O O O O O O O O O Si Si Si O O Si O O Si O O O Si O O O O O Hf O O Hf O O O O Hf O O O O O O O Hf O Hf O Hf O O Hf O O Hf Hf Hf Hf O Hf Hf O O Hf O O Hf O O O O O O Hf Hf O Hf O O O O O Hf Hf Hf O O Hf O Hf O O Hf O O O Ac O Gd O Ac O Ac O Ac O O Gd Ac Ac O O O O O O", "tags": "10110100000110001001000101100101011111111000110110010101111011101001000121111222212212211111221112221112111221121212212121112112121222221221122211111111111111111111", "positions_angstrom": [[1.542, 6.089, 11.084], [8.428, 9.501, 7.558], [1.323, 2.474, 9.671], [5.31, 1.406, 12.176], [6.46, 1.243, 6.081], [6.054, 0.195, 14.591], [7.334, 5.438, 5.798], [0.918, 10.482, 6.595], [5.293, 10.36, 8.326], [8.407, 6.592, 6.257], [3.147, 2.494, 6.164], [11.159, 7.69, 15.617], [5.873, 8.992, 10.728], [2.041, 4.934, 6.134], [6.105, 4.55, 8.048], [6.341, 0.931, 7.674], [5.289, 10.297, 9.934], [0.314, 2.493, 8.408], [7.405, 8.448, 8.253], [0.995, 10.45, 10.312], [0.814, 1.424, 7.318], [8.409, 8.034, 5.426], [5.873, 8.886, 7.865], [4.824, 5.439, 9.955], [0.693, 5.272, 7.002], [6.048, 2.475, 11.251], [6.182, 3.779, 12.181], [3.574, 0.929, 6.209], [9.287, 2.164, 8.801], [5.13, 2.805, 9.955], [3.861, 0.274, 7.685], [2.373, 8.171, 9.546], [2.281, 0.068, 5.697], [1.067, 9.168, 9.382], [2.314, 6.022, 12.607], [5.286, 0.183, 13.19], [3.932, 5.781, 12.269], [1.358, 6.886, 9.683], [8.909, 2.626, 10.364], [9.602, 7.954, 15.269], [2.623, 1.357, 13.551], [7.872, 6.982, 7.749], [10.147, 10.115, 5.647], [5.003, 0.852, 5.411], [4.741, 7.848, 10.774], [10.532, 7.927, 9.873], [0.218, 3.897, 7.667], [6.822, 4.097, 13.639], [2.141, 1.612, 12.017], [9.927, 5.966, 6.231], [1.153, 6.205, 8.23], [6.531, 6.493, 11.904], [7.592, 0.254, 5.421], [3.518, 2.534, 14.14], [3.555, 4.084, 8.175], [8.996, 4.202, 10.534], [2.484, 7.33, 13.541], [9.719, 4.228, 16.415], [1.011, 1.468, 10.915], [6.264, 4.364, 6.416], [5.091, 6.307, 11.236], [7.485, 1.945, 10.761], [5.971, 9.424, 12.322], [4.898, 4.13, 9.088], [9.994, 1.845, 11.39], [6.743, 2.852, 5.966], [3.355, 4.049, 6.549], [6.346, 7.808, 15.839], [0.94, 9.397, 7.799], [4.732, 4.597, 5.861], [8.635, 9.6, 5.948], [7.278, 8.549, 9.928], [6.192, 9.5, 22.127], [6.89, 2.915, 14.789], [9.283, 9.528, 15.076], [5.69, 4.263, 20.238], [9.751, 4.222, 18.422], [8.961, 0.753, 23.887], [3.663, 9.498, 21.921], [2.421, 2.5, 23.509], [8.96, 7.756, 23.898], [5.52, 9.497, 18.288], [8.96, 4.249, 23.893], [6.517, 4.254, 23.935], [4.071, 0.709, 18.565], [6.517, 7.748, 23.938], [6.196, 2.502, 22.122], [8.284, 5.685, 18.757], [2.591, 0.708, 20.068], [5.599, 6.115, 18.292], [3.043, 2.532, 18.469], [10.837, 2.413, 18.364], [7.666, 2.5, 23.516], [11.439, 9.499, 22.13], [4.158, 4.235, 18.579], [8.299, 2.912, 18.916], [6.663, 2.384, 19.907], [6.519, 0.752, 23.938], [8.912, 6.009, 21.938], [7.664, 9.5, 23.519], [8.229, 9.531, 18.402], [2.902, 9.503, 18.328], [9.315, 0.882, 18.662], [2.415, 6.0, 23.512], [1.614, 2.488, 19.945], [1.527, 9.497, 19.899], [10.616, 0.738, 20.333], [5.078, 7.75, 22.406], [7.66, 6.001, 23.519], [2.678, 4.272, 20.127], [10.858, 6.068, 18.333], [10.325, 7.752, 22.42], [2.995, 5.921, 18.339], [8.91, 9.502, 21.934], [6.69, 6.162, 19.955], [6.195, 6.002, 22.119], [11.773, 4.254, 23.94], [8.727, 1.133, 16.778], [3.714, 7.753, 23.885], [5.354, 0.739, 20.294], [11.441, 6.004, 22.126], [1.628, 6.002, 19.932], [6.741, 9.501, 19.877], [5.561, 2.4, 18.248], [5.081, 4.251, 22.404], [7.808, 0.743, 20.047], [8.956, 6.953, 14.195], [3.667, 2.503, 21.921], [7.87, 7.786, 20.046], [3.714, 4.247, 23.878], [4.064, 7.746, 18.342], [5.082, 0.75, 22.404], [10.328, 4.252, 22.418], [11.774, 0.752, 23.938], [11.443, 2.504, 22.126], [2.419, 9.498, 23.511], [10.661, 7.763, 20.334], [10.331, 0.752, 22.416], [3.714, 0.748, 23.875], [5.378, 7.754, 20.282], [9.417, 7.766, 18.708], [3.664, 6.007, 21.925], [11.772, 7.748, 23.942], [8.916, 2.506, 21.932], [9.461, 2.36, 14.863], [3.49, 7.687, 16.381], [7.339, 9.71, 16.264], [3.658, 10.464, 13.507], [8.965, 6.128, 11.913], [2.646, 7.75, 19.942], [4.901, 7.567, 14.107], [8.883, 7.578, 16.747], [7.324, 5.692, 16.312], [5.993, 5.318, 14.308], [3.868, 0.679, 16.597], [4.875, 2.431, 15.756], [1.918, 5.654, 15.881], [1.878, 9.718, 16.048], [4.145, 4.319, 16.609], [10.745, 9.502, 18.311], [1.294, 1.052, 14.451], [10.676, 4.262, 20.296], [8.424, 4.321, 13.447], [1.53, 4.941, 13.485]]}, "run_times": ["melt and quench of 2 cells with the learned potential PET-MAD, 64 runs (164 atoms): 2,941 to 5,178 s each on 4 vCPUs (AMD EPYC, Intel Xeon).", "r²SCAN relaxation in VASP, 128 runs (164 atoms): 1,108 to 4,688 s each on 16 vCPUs (AMD EPYC, Intel Xeon).", "HSE06 single point in VASP, 4 runs (164 atoms): 1,620 to 2,258 s each on 16 vCPUs (AMD EPYC, Intel Xeon)."]}